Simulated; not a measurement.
{"formula": "Hf2InN", "space_group": "P6_3/mmc", "property": "plasma frequency and Fermi velocity", "method": {"name": "r²SCAN", "program": "The DFT code and BoltzTraP2 26.3.1", "known_error": "In our tests on 28 metals, its plasma frequencies missed the measured ones by 13% in the median and were mostly too high, most of all in the magnets Fe and FeSn, at 1.7 and 2.6 times the measured."}, "notes": ["BoltzTraP2 interpolated the bands from 2030 irreducible k-points. The sums over the Fermi surface are at 300 K, without spin–orbit coupling. The plasma frequency is Drude's, unscreened. All electrons are taken to have one mean free path λ, which isn't calculated. Correlations that make electrons heavier are left out."], "structure": {"cell": {"a": 3.232, "c": 14.799}, "sites": [["Hf", "4f", "1/3", "2/3", 0.5845], ["In", "2c", "1/3", "2/3", 0.25], ["N", "2a", 0, 0, 0]], "relaxed_in": "r²SCAN", "starting_structure": "a calculated one, made by putting other elements into a structure from the Materials Project or the Crystallography Open Database and relaxing it with the learned potential PET-OMat"}, "values": {"plasma_frequency_eV": 4.06, "rms_fermi_velocity_1e5_m_per_s": 5.57, "resistivity_times_mean_free_path_1e-16_ohm_m2": 17.4, "lowest_plasma_frequency_eV": 3.75, "highest_plasma_frequency_eV": 4.21, "resistivity_times_mean_free_path_along_best_axis_1e-16_ohm_m2": 17.2, "resistivity_times_mean_free_path_along_worst_axis_1e-16_ohm_m2": 17.6}, "ground_state": {"method": "r²SCAN", "program": "dft", "energy_above_hull_meV_per_atom": 0, "magnetic_order": "none"}, "notes_on_the_results": {"notes": ["The plasma frequency is 4.21 eV in the ab plane and 3.75 along c, with a root mean square of 4.06.", "The resistivity times λ is 17.2 × 10⁻¹⁶ Ω m² in the ab plane and 17.6 along c, with a harmonic mean of 17.4."]}, "run_times": {"this_property": ["r²SCAN single point with band energies, 7 runs (8 atoms, 432 k-points): from 12 s (bands at 72 k-points) to 82 s (bands at 320 k-points) on 4 vCPUs, summing to 3.4 min.", "r²SCAN single point with band energies (8 atoms, 432 k-points, bands at 770 k-points): 3 s on one H100 GPU.", "r²SCAN single point with band energies (8 atoms, 432 k-points, bands at 2,030 k-points): 24 s on 16 vCPUs (AMD EPYC).", "BoltzTraP2, band interpolation and Boltzmann transport, 5 runs (8 atoms): from 4 s (6 bands, 132 irreducible k-points) to 45 s (7 bands, 2,030 irreducible k-points) on 4 vCPUs (AMD EPYC), summing to 74 s.", "Together these used 25 vCPU-minutes and 3 s of an H100."]}}